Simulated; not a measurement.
{"formula": "RbLiSeO3·2H2O", "space_group": "P1", "property": "band gap", "method": {"name": "HSE06, without phonons or spin–orbit coupling, but for the values that name the coupling", "program": "dft", "known_error": "In our tests on crystals other than halides to which it gave 4 to 6 eV, HSE06 missed 14 measured band gaps by 0.4 eV on average, nearly always too narrow, and 28 edges of absorption by as much, either way."}, "notes": ["Coordinates of k are in the reciprocal axes of the conventional cell."], "values": {"band_gap_eV": 5.98, "gap_type": "indirect", "valence_top_at": "zone-boundary point k = (0.5, 0, 0.5)", "conduction_bottom_at": "zone-boundary point k = (0, 0.5, 0.5)", "least_direct_gap_eV": 6.37, "least_direct_gap_at": "zone-boundary point k = (0, 0.5, 0.5)", "band_gap_with_spin_orbit_eV": 5.97}, "structure": {"cell": {"a": 4.639, "b": 5.776, "c": 6.402, "alpha": 65.51, "beta": 75.95, "gamma": 89.43}, "sites": [["Rb", "1a", 0, 0, 0], ["Li", "1a", 0.3236, 0.2882, 0.3854], ["H", "1a", 0.4139, 0.47, 0.9667], ["H", "1a", 0.7271, 0.3377, 0.5702], ["H", "1a", 0.7553, 0.478, 0.9721], ["H", "1a", 0.7323, 0.0775, 0.5674], ["Se", "1a", 0.248, 0.7179, 0.543], ["O", "1a", 0.0729, 0.5304, 0.4564], ["O", "1a", 0.0673, 0.9853, 0.4649], ["O", "1a", 0.1235, 0.5785, 0.8448], ["O", "1a", 0.5539, 0.3894, 0.0641], ["O", "1a", 0.5882, 0.189, 0.6088]], "relaxed_in": "r²SCAN", "starting_structure": "a calculated one from the Alexandria database"}, "ground_state": {"method": "r²SCAN", "program": "dft", "energy_above_hull_meV_per_atom": 0, "band_gap_eV": 5.02, "magnetic_order": "none"}, "notes_on_the_results": {"notes": ["The gap with spin–orbit coupling is HSE06's, less the 0.01 eV that the coupling takes from the gap in r²SCAN on this structure."]}, "run_times": {"this_property": ["HSE06 single point with band energies (12 atoms, 36 k-points, bands at 8 k-points): 10 s on 16 vCPUs (AMD EPYC).", "r²SCAN+SOC single point with band energies (12 atoms, 72 k-points, with a search for the band edges over many further k-points): 21 s on 16 vCPUs (AMD EPYC).", "Together these used 8.3 vCPU-minutes.", "Of these, the runs added for a study of the band edges with spin–orbit coupling (methods run: r²SCAN+SOC) used 5.6 vCPU-minutes.", "A calculation may also rest on runs that weren't added for it."]}}